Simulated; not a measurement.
{"formula": "Sc2RuSi2", "space_group": "C2/m", "property": "electron–phonon coupling and superconductivity", "method": {"name": "Harmonic phonons and their coupling to the electrons by linear response in r²SCAN, without spin–orbit coupling, and then the isotropic Eliashberg equations, with an assumed μ* of 0.13, the conventional value (arXiv:cond-mat/9604124), which we take at the phonons' root mean square energy", "program": "dft", "known_error": "In our tests on 39 superconductors it gave 0.3 to 5.5 times the measured transition temperature, and typically 1.3 times, on 20 its λ was typically 1.5 times the value inferred from experiment, and a few metals that hardly superconduct, or don't, got transitions of up to 12 K."}, "notes": ["The mesh of phonons stands for a supercell 13 Å wide. The electrons' smearing of 0.4 eV, with which the phonons were calculated, can hide a weak charge-density wave. For the sums over the Fermi surface, the phonons and their coupling were interpolated onto a much denser mesh.", "Spin fluctuations are left out, and if they are strong here they would lower the transition, or remove it.", "Our own script gets the gap at 0 K, which is Δ and not 2Δ, from the isotropic transition by Mitrović's fit, the coherence length from that gap, and the penetration depth from λ and the plasma energy, as means over directions for a crystal without defects."], "caution": "Some of these results are doubtful; see the notes after them.", "structure": {"cell": {"a": 10.064, "b": 4.072, "c": 9.494, "beta": 118.15}, "sites": [["Sc", "4i", 0.0038, 0, 0.1759], ["Sc", "4i", 0.1824, 0, 0.6081], ["Ru", "4i", 0.27, 0, 0.129], ["Si", "4i", 0.36, 0, 0.9358], ["Si", "4i", 0.4889, 0, 0.622]], "relaxed_in": "r²SCAN", "starting_structure": "a calculated one from the Materials Project"}, "values": {"electron_phonon_coupling_lambda": 0.42, "lambda_by_the_element_that_moves": {"Sc": 0.17, "Ru": 0.12, "Si": 0.13}, "three_lowest_branches_share_of_lambda_percent": 21, "most_strongly_coupled_share_of_the_zone_that_gives_half_of_lambda_percent": 39, "superconducting_temperature_K": 0.55, "superconducting_temperature_at_other_mu_star_K": {"0.10": 1.2, "0.16": 0.2}, "superconducting_temperature_anisotropic_K": 0.67, "superconducting_temperature_by_mcmillans_formula_K": 0.63, "superconducting_temperature_by_allen_and_dynes_formula_K": 0.64, "superconducting_gap_meV": 0.083, "london_penetration_depth_nm": 110, "coherence_length_nm": 380, "sommerfeld_coefficient_with_phonon_enhancement_mJ_per_K2_per_mol_of_formula_units": 10, "states_of_both_spins_at_fermi_level_per_eV_per_atom": 0.62, "plasma_energy_eV": 2.1, "root_mean_square_fermi_speed_1e6_m_per_s": 0.21, "coupling_weighted_logarithmic_mean_phonon_energy_meV": 22, "coupling_weighted_root_mean_square_phonon_energy_meV": 27, "lambda_times_mean_square_phonon_energy_meV2": 300, "phonon_energy_below_which_half_of_lambda_lies_meV": 21, "highest_phonon_energy_meV": 54}, "ground_state": {"method": "r²SCAN", "program": "dft", "energy_above_hull_meV_per_atom": 2, "magnetic_order": "none"}, "notes_on_the_results": {"notes": ["The density of states is averaged over much less than 0.1 eV, and a mean over that range differs from it.", "The anisotropic transition temperature is from equations that let the gap vary over the Fermi surface, and follow the density of states away from the Fermi level. At a quarter of that temperature, the middle 90% of the states at the Fermi level have gaps of 0.077 to 0.120 meV, a spread of 43% of their mean. With a transition under 1 K, that spread is unsure, and isn't among the values.", "With an eighth of the points on the mesh for the Fermi surface, λ comes out within 1%, and the transition within 0.1 K. The full mesh's density of states is within 3% of the converged one. The phonons' own mesh wasn't refined. The phonons were calculated directly at none of the wavevectors that would double the primitive cell, so an instability there could be missed."]}, "run_times": {"this_property": ["r²SCAN single point (10 atoms, 72 k-points): 8 s on 4 vCPUs (AMD EPYC).", "r²SCAN single point (10 atoms, 540 k-points): 10 s on 16 vCPUs (AMD EPYC).", "r²SCAN relaxation (10 atoms, 240 k-points, 3 steps): 10 s on 16 vCPUs (AMD EPYC).", "r²SCAN DFPT electron–phonon coupling with its ground state, Boltzmann resistivity and Eliashberg equations (10 atoms, 405 k-points, 15-point q-mesh, 7,680-point fine k- and q-mesh): 2.7 h on 60 vCPUs (Intel Xeon).", "Together these used 162 vCPU-hours."]}}